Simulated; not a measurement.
{"formula": "NaBiO2", "space_group": "C2/c", "property": "spin–orbit splittings at the band edges", "method": {"name": "r²SCAN with spin–orbit coupling", "program": "dft", "known_error": "In our tests on 11 semiconductors with no atom heavier than tellurium, r²SCAN's split-off energies were typically 5% under the measured ones (in Carrier and Wei, arXiv:cond-mat/0403409), while its gaps are usually too narrow, and its spin splittings have had only one test against measurement (Sakano et al., arXiv:1205.3005)."}, "notes": ["The bands, and so the gap, were made self-consistent with spin–orbit coupling, with no atom moved.", "The crystal has an inversion, which with time reversal keeps every level twofold, so no band's spins are split.", "Coordinates of k are in the reciprocal axes of the conventional cell.", "The remaining notes are on the crystal's structure and ground state.", "The gap in r²SCAN is typically 20 to 30% too narrow, by our tests."], "values": {"r²SCAN_gap_without_the_coupling_eV": 1.53, "r²SCAN_gap_with_the_coupling_eV": 1.55, "valence_top_at": "near k = (0.07, 0.99, 0.01)", "conduction_bottom_at": "zone-boundary point k = (0, 1, 0)", "valence_spin_splitting_meV": 0, "valence_spin_splitting_coefficient_α_eV_Å": 0, "conduction_spin_splitting_meV": 0, "conduction_spin_splitting_coefficient_α_eV_Å": 0}, "structure": {"cell": {"a": 7.374, "b": 7.223, "c": 5.883, "beta": 127.64}, "sites": [["Na", "4e", 0, 0.1275, 0.25], ["Bi", "4e", 0, 0.6182, 0.25], ["O", "8f", 0.2114, 0.4237, 0.249]], "relaxed_in": "r²SCAN", "starting_structure": "a measured one from the Crystallography Open Database"}, "ground_state": {"method": "r²SCAN", "program": "dft", "energy_above_hull_meV_per_atom": 0, "magnetic_order": "none"}, "notes_on_the_results": {"notes": ["Without the coupling, neither edge is a threefold level that lies clear of the other bands, so no split-off energy is given."]}, "run_times": {"this_property": ["r²SCAN+SOC single point with band energies (8 atoms, 75 k-points, with a search for the band edges over many further k-points): 6 s on 16 vCPUs (AMD EPYC)."]}}